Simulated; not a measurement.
{"material": "amorphous Sn₇₇In₁₇Al₆ oxide", "family": "amorphous oxide semiconductors", "design": {"base": "Sn", "second": "Al", "second_percent": 6, "third": "In", "third_percent": 17, "fourth": null, "fourth_percent": 0}, "nominal_atomic_percent": {"Al": 2.08, "In": 5.89, "O": 65.34, "Sn": 26.69}, "method": "One cell of this glass, which learned potentials quenched from the melt and DFT then relaxed. One cell's values scatter about the glass's. Springs kept the hot anions from pairing. So fast a quench leaves more disorder than a real glass has, and the composition may really crystallise or unmix. VASP then calculated the cells in r²SCAN+rVV10 at one k-point, without spin. A cell counts as relaxed if no force is over 0.15 eV/Å. A learned potential proposes how the ions follow a strain or a field, and directions in which it slides are pinned. That can leave one cell's modulus a fifth too high. The moduli are Voigt's averages, an upper bound. Neighbours are counted within 1.32 times the cation's usual distance to its three nearest anions, and their means are over the cations. The mean bond length averages each kind of bond's median. The formation energy is from the elements' crystals and molecules, whose runs had their own cutoff and k-meshes, with no correction. The electrons' responses are plain r²SCAN's. ε∞ is from our DFT code, by perturbation theory on a 3×3×3 mesh, with the cells as VASP had relaxed them. The ions' part of κ is VASP's, with Born charges from a finite field at one k-point. The spectrum is VASP's, of independent electrons on a 3×3×3 mesh, with the empty bands raised by HSE06's shift. Tauc's line is fitted where α is 30,000 to 200,000 per cm, and no gap is given where it ends well below the cells' lowest transitions. The index is at 633 nm, from our DFT code's ε∞, with that spectrum's dispersion.", "check_against_measurements": {"summary": "Against measurements on dense films and bulk glasses of oxides and oxynitrides, this method's mean error, and its root-mean-square error in a change, were: density 1% low and 5% (45 cases); Young's modulus 18% low and 21% (29 cases); index 1% high and 3% (34 cases); dielectric constant κ 3% low and 37% (76 cases); Tauc gap 13% low and 23% (31 cases, and 1 with no value). Over amorphous materials of all sorts, they were 1% high and 2% for 50 bond lengths, and 1% high and 13% for 53 coordination numbers. No formation energy or thermal conductivity was compared. Those cases had ε∞ from VASP's finite field at one k-point, so the index and κ with our DFT code's ε∞ haven't been compared with measurements.", "properties": {"density": {"bar": "met", "least_change_taken_as_resolved": "12%"}, "Young's modulus": {"bar": "missed, with an error in a change of 21% (23% among films), against a bar of 11% and 64% for predicting no change", "least_change_taken_as_resolved": "26%"}, "refractive index": {"bar": "missed, with an error in a change of 4.1% among films, against a bar of 3.5% and 19% for predicting no change", "least_change_taken_as_resolved": "7%"}, "dielectric constant κ": {"bar": "missed, with an error in a change of 37% (45% among films), against a bar of 15% and 90% for predicting no change", "least_change_taken_as_resolved": "57%"}, "mean bond length": {"bar": "missed, with an error in a change of 2.7% among films, against a bar of 2% and 22% for predicting no change", "least_change_taken_as_resolved": "4%"}, "mean coordination number": {"bar": "missed, with an error in a change of 13% (15% among films), against a bar of 10% and 69% for predicting no change", "least_change_taken_as_resolved": "17%"}}}, "atoms_in_the_cell": {"Al": 2, "In": 6, "O": 66, "Sn": 27}, "density_g_per_cm3": 6.336, "youngs_modulus_gpa": 116.991, "mean_coordination": 5.8, "mean_bond_length_angstrom": 2.073, "formation_energy_ev_per_atom": -1.807, "static_dielectric_constant": 16.808, "refractive_index": 2.094, "bulk_modulus_gpa": 110.967, "shear_modulus_gpa": 44.171, "electronic_dielectric_constant": 4.171, "hse06_gap_between_levels_at_gamma_ev": 2.45, "failures": [], "structure_from_the_learned_potential": {"cubic_cell_side_angstrom": 10.979, "positions_angstrom": {"Al": [[0.856, 2.973, 7.452], [9.954, 4.27, 9.218]], "In": [[0.508, 4.674, 4.678], [1.607, 8.259, 2.415], [1.203, 6.128, 8.427], [5.894, 4.787, 4.929], [6.552, 6.067, 1.783], [3.435, 9.311, 8.747]], "O": [[10.695, 4.608, 7.432], [8.336, 10.921, 8.028], [4.606, 8.382, 5.579], [5.698, 6.591, 3.67], [9.434, 4.032, 0.019], [4.655, 0.028, 8.759], [5.857, 10.034, 3.935], [9.353, 8.914, 9.826], [1.283, 4.666, 0.809], [6.48, 10.396, 10.906], [7.036, 6.572, 6.281], [7.813, 3.924, 6.257], [6.681, 3.977, 1.442], [2.14, 8.598, 4.591], [4.216, 8.74, 10.62], [1.693, 3.608, 5.99], [5.609, 4.558, 8.374], [0.762, 0.511, 2.976], [4.07, 0.274, 0.727], [6.307, 1.784, 7.601], [7.954, 5.015, 3.887], [0.21, 7.555, 0.888], [9.699, 7.521, 7.192], [10.625, 5.889, 9.723], [1.453, 1.967, 0.832], [10.748, 1.542, 7.247], [8.314, 8.135, 4.132], [4.366, 2.981, 6.065], [0.448, 10.62, 9.067], [3.95, 2.394, 9.592], [10.583, 5.235, 2.703], [2.087, 5.997, 3.94], [9.056, 2.763, 8.706], [2.305, 0.684, 5.188], [3.472, 9.896, 2.829], [2.226, 1.662, 7.685], [6.256, 1.331, 1.52], [10.825, 7.965, 3.563], [2.761, 5.221, 9.574], [9.347, 1.107, 10.947], [6.879, 7.942, 8.781], [1.502, 9.772, 0.873], [9.006, 2.382, 2.394], [0.751, 3.317, 9.236], [10.689, 9.828, 6.298], [2.628, 9.749, 6.943], [4.136, 4.219, 3.586], [7.208, 9.329, 6.381], [1.652, 3.369, 3.275], [1.795, 7.972, 9.493], [6.324, 8.452, 1.639], [6.324, 2.894, 4.061], [5.601, 6.451, 10.876], [4.912, 0.277, 6.084], [10.106, 6.125, 5.208], [10.329, 2.945, 4.448], [4.47, 5.74, 6.182], [1.506, 6.885, 6.521], [3.775, 1.582, 3.084], [3.803, 3.781, 1.015], [8.324, 5.166, 8.621], [8.579, 6.544, 1.408], [8.225, 1.11, 5.086], [4.095, 7.297, 8.466], [6.773, 2.452, 10.096], [3.035, 6.794, 1.503]], "Sn": [[6.247, 8.428, 10.622], [5.505, 10.303, 1.974], [8.112, 2.59, 0.62], [5.358, 1.044, 10.369], [3.576, 6.804, 10.513], [4.222, 1.682, 7.562], [2.986, 2.594, 4.716], [0.032, 2.261, 2.566], [9.215, 6.595, 3.345], [3.673, 10.127, 4.927], [2.667, 4.931, 2.285], [2.336, 3.361, 10.515], [5.69, 6.4, 7.787], [2.375, 0.413, 1.802], [0.272, 9.005, 10.422], [1.135, 0.099, 6.905], [6.96, 0.347, 6.308], [6.488, 8.203, 4.738], [3.173, 6.956, 5.349], [10.424, 5.69, 0.728], [8.321, 2.961, 4.351], [9.807, 0.928, 9.037], [0.102, 8.086, 5.536], [8.533, 8.927, 7.984], [8.902, 5.64, 6.762], [5.217, 2.884, 2.35], [7.212, 3.434, 8.281]]}}, "structure_relaxed_by_dft": {"cubic_cell_side_angstrom": 10.946, "positions_angstrom": {"Al": [[0.846, 2.98, 7.425], [9.926, 4.249, 9.195]], "In": [[0.506, 4.664, 4.667], [1.596, 8.222, 2.407], [1.209, 6.113, 8.394], [5.864, 4.759, 4.941], [6.526, 6.025, 1.789], [3.399, 9.288, 8.714]], "O": [[10.655, 4.587, 7.404], [8.3, 10.894, 7.994], [4.576, 8.377, 5.543], [5.669, 6.57, 3.664], [9.415, 4.005, 0.029], [4.624, 0.018, 8.699], [5.945, 10.037, 3.947], [9.313, 8.896, 9.802], [1.29, 4.658, 0.803], [6.506, 10.37, 10.838], [7.0, 6.537, 6.265], [7.788, 3.909, 6.236], [6.675, 3.952, 1.437], [2.105, 8.594, 4.56], [4.217, 8.726, 10.583], [1.705, 3.625, 5.983], [5.579, 4.529, 8.345], [0.77, 0.473, 2.965], [4.098, 0.295, 0.733], [6.287, 1.765, 7.568], [7.926, 4.986, 3.857], [0.203, 7.539, 0.883], [9.659, 7.507, 7.181], [10.596, 5.87, 9.687], [1.453, 1.951, 0.829], [10.7, 1.553, 7.216], [8.311, 8.087, 4.183], [4.367, 3.016, 6.047], [0.454, 10.587, 9.034], [3.944, 2.386, 9.562], [10.556, 5.205, 2.692], [2.084, 5.991, 3.921], [9.028, 2.751, 8.69], [2.26, 0.709, 5.164], [3.524, 9.872, 2.842], [2.212, 1.665, 7.661], [6.298, 1.317, 1.549], [10.781, 7.937, 3.537], [2.758, 5.202, 9.542], [9.328, 1.08, 10.918], [6.847, 7.902, 8.762], [1.526, 9.738, 0.864], [8.99, 2.335, 2.393], [0.742, 3.304, 9.211], [10.626, 9.813, 6.266], [2.599, 9.722, 6.9], [4.134, 4.215, 3.573], [7.14, 9.291, 6.383], [1.655, 3.353, 3.263], [1.777, 7.957, 9.461], [6.314, 8.442, 1.66], [6.303, 2.86, 4.059], [5.579, 6.427, 10.849], [4.862, 0.32, 6.023], [10.067, 6.1, 5.196], [10.312, 2.924, 4.448], [4.427, 5.732, 6.175], [1.486, 6.89, 6.499], [3.773, 1.573, 3.082], [3.801, 3.76, 1.011], [8.297, 5.145, 8.61], [8.544, 6.525, 1.393], [8.234, 1.099, 5.09], [4.051, 7.282, 8.422], [6.755, 2.431, 10.064], [3.03, 6.78, 1.5]], "Sn": [[6.246, 8.403, 10.611], [5.539, 10.302, 2.0], [8.092, 2.56, 0.626], [5.354, 1.013, 10.298], [3.564, 6.793, 10.483], [4.205, 1.706, 7.536], [2.987, 2.6, 4.705], [0.044, 2.229, 2.568], [9.183, 6.565, 3.331], [3.613, 10.107, 4.929], [2.666, 4.917, 2.275], [2.336, 3.347, 10.482], [5.652, 6.374, 7.771], [2.394, 0.401, 1.794], [0.264, 8.986, 10.395], [1.109, 0.111, 6.869], [6.908, 0.336, 6.236], [6.464, 8.179, 4.721], [3.146, 6.956, 5.333], [10.393, 5.672, 0.723], [8.302, 2.942, 4.337], [9.766, 0.916, 9.001], [0.066, 8.07, 5.509], [8.478, 8.905, 7.964], [8.866, 5.629, 6.75], [5.211, 2.865, 2.339], [7.189, 3.412, 8.253]]}}, "run_times": ["r²SCAN response to a field in our DFT code, 4 runs (101 atoms): 26 to 34 s each on one H100."]}